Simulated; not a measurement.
{"material": "amorphous Zn₇₄Al₂₆ oxide", "family": "amorphous oxide semiconductors", "design": {"base": "Zn", "second": "Al", "second_percent": 26, "third": null, "third_percent": 0, "fourth": null, "fourth_percent": 0}, "nominal_atomic_percent": {"Al": 12.21, "O": 53.05, "Zn": 34.74}, "method": "One cell of this glass, which learned potentials quenched from the melt and DFT then relaxed. One cell's values scatter about the glass's. Springs kept the hot anions from pairing. So fast a quench leaves more disorder than a real glass has, and the composition may really crystallise or unmix. VASP then calculated the cells in r²SCAN+rVV10 at one k-point, without spin. A cell counts as relaxed if no force is over 0.15 eV/Å. A learned potential proposes how the ions follow a strain or a field, and directions in which it slides are pinned. That can leave one cell's modulus a fifth too high. The moduli are Voigt's averages, an upper bound. Neighbours are counted within 1.32 times the cation's usual distance to its three nearest anions, and their means are over the cations. The mean bond length averages each kind of bond's median. The formation energy is from the elements' crystals and molecules, whose runs had their own cutoff and k-meshes, with no correction. The electrons' responses are plain r²SCAN's. ε∞ is from our DFT code, by perturbation theory on a 3×3×3 mesh, with the cells as VASP had relaxed them. The ions' part of κ is VASP's, with Born charges from a finite field at one k-point. The spectrum is VASP's, of independent electrons on a 3×3×3 mesh, with the empty bands raised by HSE06's shift. Tauc's line is fitted where α is 30,000 to 200,000 per cm, and no gap is given where it ends well below the cells' lowest transitions. The index is at 633 nm, from our DFT code's ε∞, with that spectrum's dispersion.", "check_against_measurements": {"summary": "Against measurements on dense films and bulk glasses of oxides and oxynitrides, this method's mean error, and its root-mean-square error in a change, were: density 1% low and 5% (45 cases); Young's modulus 18% low and 21% (29 cases); index 1% high and 3% (34 cases); dielectric constant κ 3% low and 37% (76 cases); Tauc gap 13% low and 23% (31 cases, and 1 with no value). Over amorphous materials of all sorts, they were 1% high and 2% for 50 bond lengths, and 1% high and 13% for 53 coordination numbers. No formation energy or thermal conductivity was compared. Those cases had ε∞ from VASP's finite field at one k-point, so the index and κ with our DFT code's ε∞ haven't been compared with measurements.", "properties": {"density": {"bar": "met", "least_change_taken_as_resolved": "12%"}, "Young's modulus": {"bar": "missed, with an error in a change of 21% (23% among films), against a bar of 11% and 64% for predicting no change", "least_change_taken_as_resolved": "26%"}, "refractive index": {"bar": "missed, with an error in a change of 4.1% among films, against a bar of 3.5% and 19% for predicting no change", "least_change_taken_as_resolved": "7%"}, "dielectric constant κ": {"bar": "missed, with an error in a change of 37% (45% among films), against a bar of 15% and 90% for predicting no change", "least_change_taken_as_resolved": "57%"}, "mean bond length": {"bar": "missed, with an error in a change of 2.7% among films, against a bar of 2% and 22% for predicting no change", "least_change_taken_as_resolved": "4%"}, "mean coordination number": {"bar": "missed, with an error in a change of 13% (15% among films), against a bar of 10% and 69% for predicting no change", "least_change_taken_as_resolved": "17%"}}}, "atoms_in_the_cell": {"Al": 12, "O": 52, "Zn": 34}, "density_g_per_cm3": 4.791, "youngs_modulus_gpa": 95.726, "mean_coordination": 4.065, "mean_bond_length_angstrom": 1.926, "formation_energy_ev_per_atom": -2.046, "static_dielectric_constant": 12.076, "refractive_index": 1.938, "bulk_modulus_gpa": 98.399, "shear_modulus_gpa": 35.776, "electronic_dielectric_constant": 3.621, "hse06_gap_between_levels_at_gamma_ev": 3.144, "failures": [], "structure_from_the_learned_potential": {"cubic_cell_side_angstrom": 10.57, "positions_angstrom": {"Al": [[0.374, 6.438, 9.665], [8.239, 5.577, 8.413], [5.346, 7.172, 4.758], [10.266, 5.545, 3.308], [1.135, 2.274, 5.759], [6.856, 8.078, 7.181], [7.933, 5.111, 5.479], [0.769, 8.113, 1.688], [8.731, 10.389, 7.255], [4.899, 2.629, 8.97], [9.826, 1.191, 9.78], [8.419, 2.031, 4.79]], "O": [[9.799, 4.196, 2.333], [5.934, 10.444, 1.671], [3.194, 0.335, 2.012], [3.124, 10.006, 4.605], [7.039, 5.454, 1.919], [1.638, 2.701, 1.535], [0.885, 0.598, 10.094], [5.517, 7.239, 7.973], [6.181, 8.545, 5.584], [1.037, 3.377, 7.138], [9.127, 6.026, 4.585], [5.094, 3.304, 7.362], [3.613, 1.43, 9.357], [1.307, 5.099, 10.325], [8.741, 0.148, 0.233], [6.193, 5.682, 5.221], [7.602, 3.602, 4.493], [2.24, 2.554, 4.465], [8.163, 1.093, 3.328], [4.175, 4.657, 2.779], [0.641, 8.032, 5.214], [7.53, 0.992, 5.98], [4.474, 6.387, 0.376], [6.766, 2.739, 1.313], [9.286, 1.249, 8.108], [8.146, 6.919, 7.25], [3.742, 7.331, 5.513], [7.293, 9.557, 8.055], [0.592, 6.541, 7.929], [9.229, 6.04, 9.823], [4.687, 0.394, 6.985], [8.976, 9.296, 5.879], [1.462, 0.759, 6.553], [6.384, 1.722, 9.304], [8.094, 8.908, 3.186], [6.81, 4.896, 9.204], [9.454, 2.872, 10.183], [1.341, 5.342, 3.844], [5.195, 2.122, 4.25], [9.999, 2.298, 5.35], [4.333, 3.732, 10.26], [9.823, 9.238, 8.38], [0.345, 9.756, 2.187], [5.088, 7.803, 3.107], [2.305, 7.689, 2.502], [8.492, 4.429, 7.056], [3.366, 5.659, 8.05], [7.304, 7.982, 0.294], [4.726, 9.347, 9.72], [10.075, 6.983, 2.223], [2.392, 9.096, 7.714], [0.839, 7.936, 10.499]], "Zn": [[2.091, 6.947, 4.528], [9.693, 2.956, 7.31], [5.551, 7.623, 9.965], [4.375, 9.446, 5.897], [1.063, 9.4, 9.16], [8.386, 6.454, 1.027], [7.508, 9.952, 4.727], [0.178, 3.808, 0.711], [6.968, 0.904, 0.392], [1.481, 9.624, 5.789], [3.489, 9.158, 2.934], [5.692, 10.516, 8.574], [5.707, 1.878, 6.185], [2.339, 3.862, 3.08], [5.312, 5.195, 7.799], [9.086, 10.341, 2.208], [10.054, 7.787, 6.94], [5.498, 4.102, 4.083], [3.464, 7.533, 7.615], [6.261, 1.429, 2.812], [7.962, 3.819, 2.435], [4.233, 10.422, 0.535], [2.813, 2.516, 0.129], [7.58, 3.314, 10.034], [1.322, 0.688, 1.477], [8.492, 8.977, 9.757], [3.444, 1.23, 3.923], [9.465, 8.015, 4.251], [5.541, 4.674, 0.995], [3.831, 6.483, 2.176], [1.667, 5.041, 7.445], [2.838, 0.522, 7.85], [3.169, 5.374, 9.98], [6.571, 8.572, 2.029]]}}, "structure_relaxed_by_dft": {"cubic_cell_side_angstrom": 10.54, "positions_angstrom": {"Al": [[0.38, 6.431, 9.643], [8.219, 5.574, 8.395], [5.34, 7.155, 4.74], [10.241, 5.526, 3.318], [1.123, 2.282, 5.745], [6.838, 8.063, 7.155], [7.905, 5.09, 5.467], [0.768, 8.092, 1.692], [8.704, 10.371, 7.229], [4.882, 2.617, 8.941], [9.818, 1.198, 9.752], [8.395, 2.027, 4.769]], "O": [[9.771, 4.174, 2.35], [5.916, 10.419, 1.641], [3.19, 0.349, 1.997], [3.09, 9.973, 4.586], [7.01, 5.448, 1.94], [1.625, 2.692, 1.536], [0.912, 0.625, 10.07], [5.503, 7.222, 7.94], [6.17, 8.53, 5.561], [1.04, 3.356, 7.144], [9.097, 6.008, 4.582], [5.068, 3.287, 7.332], [3.617, 1.396, 9.323], [1.311, 5.096, 10.308], [8.741, 0.15, 0.227], [6.172, 5.667, 5.236], [7.564, 3.59, 4.488], [2.246, 2.559, 4.47], [8.143, 1.112, 3.297], [4.171, 4.633, 2.774], [0.629, 7.995, 5.189], [7.521, 0.988, 5.962], [4.48, 6.35, 0.384], [6.733, 2.742, 1.293], [9.262, 1.249, 8.088], [8.139, 6.921, 7.246], [3.744, 7.315, 5.509], [7.274, 9.536, 8.03], [0.61, 6.535, 7.913], [9.214, 6.008, 9.803], [4.673, 0.377, 6.944], [8.97, 9.295, 5.843], [1.418, 0.757, 6.533], [6.371, 1.714, 9.263], [8.052, 8.883, 3.17], [6.783, 4.893, 9.171], [9.429, 2.874, 10.153], [1.347, 5.326, 3.846], [5.18, 2.105, 4.237], [9.968, 2.328, 5.323], [4.308, 3.694, 10.238], [9.806, 9.222, 8.346], [0.343, 9.728, 2.211], [5.067, 7.788, 3.096], [2.302, 7.665, 2.485], [8.466, 4.426, 7.044], [3.366, 5.644, 8.031], [7.31, 7.951, 0.285], [4.691, 9.277, 9.693], [10.049, 6.958, 2.227], [2.394, 9.083, 7.677], [0.825, 7.932, 10.474]], "Zn": [[2.102, 6.929, 4.529], [9.66, 2.955, 7.306], [5.566, 7.57, 9.939], [4.314, 9.382, 5.896], [1.075, 9.392, 9.129], [8.373, 6.423, 1.043], [7.468, 9.92, 4.712], [0.173, 3.813, 0.719], [6.969, 0.903, 0.376], [1.441, 9.601, 5.754], [3.481, 9.141, 2.914], [5.652, 10.464, 8.549], [5.699, 1.861, 6.168], [2.336, 3.848, 3.067], [5.297, 5.183, 7.743], [9.053, 10.31, 2.204], [10.037, 7.764, 6.908], [5.482, 4.082, 4.09], [3.455, 7.52, 7.646], [6.225, 1.421, 2.793], [7.932, 3.8, 2.428], [4.212, 10.408, 0.505], [2.771, 2.475, 0.105], [7.559, 3.304, 9.977], [1.303, 0.697, 1.509], [8.487, 8.952, 9.724], [3.429, 1.221, 3.913], [9.425, 7.996, 4.23], [5.52, 4.632, 1.009], [3.814, 6.458, 2.172], [1.67, 5.024, 7.429], [2.825, 0.547, 7.791], [3.174, 5.343, 9.96], [6.54, 8.539, 2.005]]}}, "run_times": ["r²SCAN response to a field in our DFT code, 4 runs (98 to 100 atoms): 22 to 29 s each on one H100."]}